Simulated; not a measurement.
{"formula": "PbO2", "space_group": "Pbcn", "property": "Raman spectrum", "method": {"name": "harmonic modes at Γ, from force constants by perturbation theory in r²SCAN", "program": "The DFT code, with our own scripts for the modes and their symmetries", "known_error": "In our tests on 8 metals, half of 23 measured Raman lines were met within 2.1%, but three were 13 to 15% off."}, "notes": ["Only a few kinds of bond are examined in naming a mode's motion, so it may also stretch others.", "The lines' areas aren't calculated.", "The k-points can move a metal's low modes far: in our tests a denser mesh raised one by half in one metal, and made a large imaginary one real in another.", "The vibrations are calculated without spin–orbit coupling, which can shift them with such heavy atoms."], "caution": "Some of these results are doubtful; see the notes after them.", "structure": {"cell": {"a": 5.044, "b": 5.949, "c": 5.479}, "sites": [["Pb", "4c", 0, 0.179, 0.25], ["O", "8d", 0.2325, 0.0958, 0.5722]], "relaxed_in": "r²SCAN", "starting_structure": "a measured one from the Crystallography Open Database"}, "values": {"lines_allowed_by_symmetry": 18, "strongest_line_cm-1": null, "strongest_line_percent_of_area": null, "strongest_line_efficiency_1e-9_per_cm_per_sr": null, "total_efficiency_1e-9_per_cm_per_sr": null, "lines": [{"frequency_cm-1": 82, "symmetry": "Ag", "kinetic_energy_and_motion": "Pb 95%"}, {"frequency_cm-1": 91, "symmetry": "B3g", "kinetic_energy_and_motion": "Pb 97%"}, {"frequency_cm-1": 106, "symmetry": "B1g", "kinetic_energy_and_motion": "Pb 97%"}, {"frequency_cm-1": 123, "symmetry": "B1g", "kinetic_energy_and_motion": "Pb 97%"}, {"frequency_cm-1": 138, "symmetry": "B3g", "kinetic_energy_and_motion": "O 69%, Pb 31%"}, {"frequency_cm-1": 166, "symmetry": "B2g", "kinetic_energy_and_motion": "Pb 94%"}, {"frequency_cm-1": 221, "symmetry": "Ag", "kinetic_energy_and_motion": "O 98%"}, {"frequency_cm-1": 231, "symmetry": "B3g", "kinetic_energy_and_motion": "Pb 69%, O 31%"}, {"frequency_cm-1": 244, "symmetry": "B1g", "kinetic_energy_and_motion": "O 100%"}, {"frequency_cm-1": 304, "symmetry": "B2g", "kinetic_energy_and_motion": "O 96%"}, {"frequency_cm-1": 349, "symmetry": "Ag", "kinetic_energy_and_motion": "O 100%; stretches Pb–O"}, {"frequency_cm-1": 398, "symmetry": "B3g", "kinetic_energy_and_motion": "O 99%; stretches Pb–O"}, {"frequency_cm-1": 433, "symmetry": "B1g", "kinetic_energy_and_motion": "O 97%; stretches Pb–O"}, {"frequency_cm-1": 433, "symmetry": "B2g", "kinetic_energy_and_motion": "O 99%; stretches Pb–O"}, {"frequency_cm-1": 560, "symmetry": "Ag", "kinetic_energy_and_motion": "O 98%; stretches Pb–O"}, {"frequency_cm-1": 564, "symmetry": "B3g", "kinetic_energy_and_motion": "O 98%; stretches Pb–O"}, {"frequency_cm-1": 602, "symmetry": "B1g", "kinetic_energy_and_motion": "O 98%; stretches Pb–O"}, {"frequency_cm-1": 623, "symmetry": "B2g", "kinetic_energy_and_motion": "O 99%; stretches Pb–O"}], "optical_modes_by_where_symmetry_allows_them": {"Raman": "4Ag + 5B1g + 4B2g + 5B3g", "infrared": "4B1u + 3B2u + 4B3u", "neither Raman nor infrared": "4Au"}}, "ground_state": {"method": "r²SCAN", "program": "dft", "energy_above_hull_meV_per_atom": 0, "magnetic_order": "none"}, "notes_on_the_results": {"notes": ["In r²SCAN the crystal has no gap, so any laser would be in resonance.", "A separate calculation of its harmonic spectrum, by frozen waves, found no imaginary mode at its own wavevectors.", "The remaining notes are on the crystal's structure and ground state.", "The ground state's bands, in r²SCAN, touch or overlap only slightly, and that functional can close a real gap."]}, "run_times": {"this_property": ["r²SCAN DFPT Γ-point phonons with their ground state (12 atoms, 504 k-points): 11 min on 16 vCPUs (AMD EPYC)."]}}